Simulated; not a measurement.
{"material": "C2/c Nb₂O₅(001) on Pnma NiSi(011)", "what": "A dielectric film's permittivity, and the inverse capacitance of its ideal interface, calculated in r²SCAN+rVV10", "check_against_measurements": "The interface capacitance from this method failed its check against measurements, so it is only an ideal, abrupt interface's and shouldn't be taken for a real device's. On six measured capacitors it did worse than guessing, being about 60 m²/F too low for two of amorphous Al₂O₃, for which sapphire stood in, and from 7 too low to 9 too high for the others. The permittivities were far better than guessing, but also missed the bars that were set beforehand: the static one through a few crystals with soft modes, and the electronic one narrowly.", "cell": {"method": "Both lattices are from r²SCAN+rVV10 in VASP, and the electrode is strained to fit the film. This is the pair's smallest fit, whose faces needn't be those that would grow. The learned potential PET-MAD, with D3's dispersion, relaxed 32 placings and chose the endings and how the two lie. r²SCAN+rVV10 in our DFT code then relaxed the stack to 0.01 eV/Å, within any symmetry that it nearly had, and with the electrode's last 3 Å held where that potential left it. The DFT runs have no spin. It wasn't searched for unstable modes, and nothing tests whether the two would react.", "film": {"bulk_lattice_lengths_A": [12.77, 4.868, 5.545], "atoms": 126, "thickness_between_outer_atoms_A": 24.6, "plane_at_the_interface_before_relaxing": "2 O"}, "electrode": {"bulk_lattice_lengths_A": [5.109, 3.329, 5.567], "atoms": 64, "thickness_between_outer_atoms_A": 11.1, "plane_at_the_interface_before_relaxing": "4 Si", "strain_in_the_plane": "−1.6% and −4.7%"}, "shortest_distance_across": "1.62 Å, from the electrode's Si to the film's O"}, "with_frozen_ions": {"method": "r²SCAN+rVV10, with electrons and then holes drawn in by a charged sheet over the film. The ions are frozen.", "program": "our DFT code", "no_value": "The gate changed the filling of the film's own levels by more than our limit, which is 2% of the added carriers, with both electrons and holes. That says nothing of a real stack's leakage, since this functional's gaps are too narrow and the levels may belong to the film's cut faces."}, "bulk_crystal": {"method": "The dielectric response of the film's bulk crystal in r²SCAN+rVV10, along the film's normal, at 0 K and in a fixed cell", "program": "our DFT code", "known_error": "Against measurements, the electronic value was 5% too high on average (41 crystals). The static one was a median of 5% off (43), but up to 60% too high where a mode is soft, and over three times too high in rutile.", "pressure_at_this_lattice_GPa": 0.1, "static_permittivity": 24.8, "electronic_permittivity": 5.45}, "structure": {"about": "As relaxed above. The first 126 atoms are the film's.", "cell_in_the_plane_A": [[4.868, 0.0], [0.0, 12.77]], "symbols": "O O Nb O Nb O O O O Nb O Nb O O O O Nb O Nb O O O O Nb O Nb O O O O Nb O Nb O O O O Nb O Nb O O O O Nb O Nb O O O O Nb O Nb O O O O Nb O Nb O O O O Nb O Nb O O O O Nb O Nb O O O O Nb O Nb O O O O Nb O Nb O O O O Nb O Nb O O O O Nb O Nb O O O O Nb O Nb O O O O Nb O Nb O O O O Nb O Nb O O Si Si Ni Ni Ni Ni Si Si Si Si Ni Ni Ni Ni Si Si Si Si Ni Ni Ni Ni Si Si Si Si Ni Ni Ni Ni Si Si Si Si Ni Ni Ni Ni Si Si Si Si Ni Ni Ni Ni Si Si Si Si Ni Ni Ni Ni Si Si Si Si Ni Ni Ni Ni Si Si", "positions_A": "4.62 1.59 42.37; 2.21 2.64 41.41; 3.67 1.31 40.99; 0.79 5.77 41.22; 1.16 3.98 40.63; 4.44 3.14 40.07; 0.26 0.64 39.70; 2.07 4.22 39.12; 2.71 1.63 38.72; 1.20 0.58 38.14; 4.32 5.18 38.15; 3.63 3.37 38.04; 0.30 2.37 37.43; 4.54 -0.13 36.95; 2.68 3.38 36.52; 2.02 0.86 36.08; 3.55 -0.16 35.44; 0.43 4.43 35.44; 1.12 2.64 35.39; 4.45 1.62 34.76; 2.64 5.51 34.28; 2.08 2.63 33.88; 2.72 0.12 33.39; 3.62 5.48 32.77; 4.32 3.70 32.75; 3.64 1.91 32.73; 0.29 0.89 32.08; 2.08 4.77 31.60; 2.66 1.90 31.21; 4.44 5.78 30.74; 1.10 4.76 30.09; 0.42 2.97 30.08; 1.13 1.19 30.05; 4.47 0.17 29.39; 2.64 4.06 28.93; 2.11 1.18 28.54; 0.27 5.06 28.07; 3.61 4.04 27.41; 4.32 2.26 27.40; 3.67 0.47 27.38; 2.71 5.86 26.77; 2.06 3.36 26.26; 2.68 0.49 25.86; 4.42 4.37 25.39; 1.06 3.34 24.75; 0.42 1.54 24.74; 1.19 -0.21 24.69; 1.98 5.18 24.12; 2.60 2.66 23.60; 2.16 12.58 23.18; 0.24 3.68 22.74; 3.57 2.64 22.08; 4.39 0.90 22.09; 1.13 5.53 22.17; 2.68 4.52 21.47; 2.17 1.93 20.85; 0.16 5.55 20.61; 4.38 3.04 20.13; 1.05 2.30 19.43; 0.57 0.35 19.34; 3.43 4.96 19.58; 2.05 3.81 18.88; 4.45 4.67 18.05; 2.18 7.97 42.38; 4.64 9.03 41.42; 1.23 7.70 41.00; 3.23 12.16 41.22; 3.59 10.36 40.63; 2.00 9.53 40.07; 2.70 7.03 39.71; 4.50 10.61 39.13; 0.27 8.01 38.73; 3.63 6.96 38.15; 1.89 11.57 38.15; 1.19 9.75 38.05; 2.73 8.76 37.44; 2.09 6.26 36.96; 0.24 9.77 36.52; 4.45 7.25 36.09; 1.11 6.22 35.45; 2.86 10.82 35.44; 3.54 9.03 35.41; 2.01 8.01 34.77; 0.21 11.89 34.25; 4.51 9.02 33.89; 0.28 6.51 33.41; 1.20 11.87 32.75; 1.88 10.08 32.76; 1.19 8.30 32.75; 2.72 7.28 32.10; 4.55 11.15 31.55; 0.21 8.29 31.23; 2.04 12.16 30.71; 3.56 11.14 30.05; 2.85 9.37 30.07; 3.53 7.58 30.09; 2.00 6.56 29.44; 0.21 10.43 28.84; 4.52 7.58 28.57; 2.73 11.45 28.01; 1.21 10.43 27.35; 1.90 8.64 27.39; 1.17 6.88 27.43; 0.31 12.22 26.70; 4.61 9.71 26.10; 0.19 6.88 25.91; 2.09 10.74 25.30; 3.60 9.72 24.60; 2.85 7.97 24.69; 3.50 6.19 24.79; 4.52 11.53 24.00; 0.20 9.04 23.30; 4.51 6.22 23.27; 2.76 10.08 22.55; 1.25 9.06 21.83; 1.91 7.27 21.97; 3.76 11.89 22.06; 0.41 10.94 21.26; 4.80 8.46 20.40; 2.80 12.01 20.51; 2.23 9.51 19.76; 3.64 8.51 18.98; 2.95 6.73 19.15; 1.30 11.44 19.40; 4.60 10.53 18.57; 2.36 11.52 17.78; 3.03 12.15 6.00; 2.15 8.96 6.00; 3.86 7.70 6.77; 1.32 10.90 6.76; 3.72 10.28 7.07; 1.45 7.09 7.06; 4.67 12.20 7.88; 0.50 9.01 7.88; 2.92 7.56 8.81; 2.25 10.75 8.81; 3.86 9.45 9.67; 1.31 6.25 9.66; 3.75 12.07 10.02; 1.42 8.89 10.01; 4.67 7.60 10.82; 0.50 10.78 10.88; 2.95 9.30 11.77; 2.24 12.45 11.81; 3.85 11.17 12.68; 1.31 8.02 12.61; 3.74 7.43 12.89; 1.41 10.60 12.97; 4.64 9.28 13.87; 0.50 12.43 13.96; 2.91 10.95 14.76; 2.22 7.85 14.75; 3.90 6.54 15.45; 1.21 9.69 15.53; 3.68 9.09 15.98; 1.42 12.24 16.04; 3.86 11.00 17.10; 0.54 7.86 16.77; 3.03 5.76 6.00; 2.15 2.57 6.00; 3.86 1.32 6.77; 1.32 4.51 6.76; 3.72 3.90 7.07; 1.45 0.70 7.06; 4.67 5.81 7.88; 0.50 2.62 7.88; 2.92 1.18 8.81; 2.25 4.37 8.81; 3.85 3.04 9.70; 1.32 12.63 9.71; 3.75 5.69 10.00; 1.42 2.48 10.02; 4.68 1.18 10.91; 0.50 4.40 10.83; 2.94 2.85 11.80; 2.22 6.10 11.75; 3.86 4.80 12.61; 1.34 1.55 12.72; 3.77 1.00 13.02; 1.44 4.23 12.90; 4.69 2.95 13.73; 0.51 6.16 13.72; 2.94 4.60 14.73; 2.25 1.31 14.87; 3.92 0.06 15.73; 1.32 3.30 15.45; 3.81 2.67 15.74; 1.45 5.97 15.74; 4.71 4.65 16.45; 0.62 1.52 16.77"}, "run_times": ["structure search with the learned potential PET-MAD and D3 (190 atoms): 449 s on 16 vCPUs (AMD EPYC).", "r²SCAN+rVV10 relaxation of the stack in our DFT code (190 atoms): 870 s on 32 vCPUs (AMD EPYC).", "r²SCAN+rVV10 gating of the stack with frozen ions in our DFT code, 2 runs (190 atoms): 767 to 779 s each on 32 vCPUs (AMD EPYC).", "r²SCAN+rVV10 dielectric response of the bulk crystal in our DFT code (14 atoms): 146 s on 16 vCPUs (AMD EPYC)."]}